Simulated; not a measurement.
{"formula": "La2Rh3Sn5", "space_group": "Cmc2_1", "property": "plasma frequency and Fermi velocity", "method": {"name": "r²SCAN", "program": "The DFT code and BoltzTraP2 26.3.1", "known_error": "In our tests on 28 metals, its plasma frequencies missed the measured ones by 13% in the median and were mostly too high, most of all in the magnets Fe and FeSn, at 1.7 and 2.6 times the measured."}, "notes": ["BoltzTraP2 interpolated the bands from 1573 irreducible k-points. The sums over the Fermi surface are at 300 K, without spin–orbit coupling. The plasma frequency is Drude's, unscreened. All electrons are taken to have one mean free path λ, which isn't calculated. Correlations that make electrons heavier are left out."], "values": {"plasma_frequency_eV": 2.85, "rms_fermi_velocity_1e5_m_per_s": 3.6, "resistivity_times_mean_free_path_1e-16_ohm_m2": 24.4, "lowest_plasma_frequency_eV": 1.46, "highest_plasma_frequency_eV": 4.18, "resistivity_times_mean_free_path_along_best_axis_1e-16_ohm_m2": 12.7, "resistivity_times_mean_free_path_along_worst_axis_1e-16_ohm_m2": 77.7}, "structure": {"cell": {"a": 4.547, "b": 26.775, "c": 7.322}, "sites": [["La", "4a", 0, 0.0261, 0], ["La", "4a", 0, 0.3276, 0.0335], ["Rh", "4a", 0, 0.1065, 0.7529], ["Rh", "4a", 0, 0.2766, 0.543], ["Rh", "4a", 0, 0.4478, 0.7828], ["Sn", "4a", 0, 0.0957, 0.3806], ["Sn", "4a", 0, 0.2057, 0.8349], ["Sn", "4a", 0, 0.2108, 0.2498], ["Sn", "4a", 0, 0.3771, 0.5021], ["Sn", "4a", 0, 0.4512, 0.1629]], "relaxed_in": "r²SCAN", "starting_structure": "a calculated one from the Alexandria database"}, "ground_state": {"method": "r²SCAN", "program": "dft", "energy_above_hull_meV_per_atom": 13, "magnetic_order": "none"}, "notes_on_the_results": {"notes": ["The plasma frequency is 4.18 eV along a, 2.17 along c and 1.46 along b, with a root mean square of 2.85. On their own k-mesh, these sums have 0.53 states per eV and atom at the Fermi level.", "The resistivity times λ is 12.7 × 10⁻¹⁶ Ω m² along a, 31.6 along c and 77.7 along b, with a harmonic mean of 24.4.", "The remaining notes are on the crystal's structure and ground state.", "The crystal lies 13 meV per atom above another structure of this formula, a measured one (COD 1523037) in space group Ibam."]}, "run_times": {"this_property": ["r²SCAN single point with band energies, 10 runs (20 atoms, 120 k-points): from 54 s (bands at 43 k-points) to 5.8 min (bands at 786 k-points) on 16 vCPUs (Intel Xeon), summing to 30 min.", "BoltzTraP2, band interpolation and Boltzmann transport, 5 runs (20 atoms, 10 bands): from 2 s (43 irreducible k-points) to 12 s (1,573 irreducible k-points) on 4 vCPUs (AMD EPYC), summing to 21 s.", "Together these used 8.1 vCPU-hours."]}}